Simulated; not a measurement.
{"formula": "CoTiF6", "space_group": "C2/m", "property": "altermagnetism and spin splitting", "method": {"name": "r²SCAN+U (U = 2.3 eV on Co and 1.4 eV on Ti)", "program": "dft", "known_error": "Its classing of a given order agreed with a second analysis for all 137 antiferromagnets in our tests, so it is as sure as the calculated order and structure."}, "notes": ["The remaining notes are on the crystal's structure and ground state.", "In our tests on five chlorides and bromides, the gap in r²SCAN with a U was up to 1.5 eV too narrow. We have tested no fluoride, whose gap may be several eV too narrow.", "r²SCAN+U can choose the wrong magnetic order, or give one to a crystal that really has none."], "values": {"is_altermagnet": false, "largest_spin_moment_within_a_sphere_μB": 2.66}, "structure": {"cell": {"a": 9.148, "b": 5.543, "c": 5.275, "beta": 124.35}, "sites": [["Co", "2a", 0, 0, 0], ["Ti", "2d", 0, 0.5, 0.5], ["F", "4i", 0.2616, 0, 0.1667], ["F", "8j", 0.0492, 0.2611, 0.3074]], "relaxed_in": "r²SCAN+U (U = 2.3 eV on Co and 1.4 eV on Ti)", "starting_structure": "a calculated one from the Alexandria database"}, "ground_state": {"method": "r²SCAN+U", "program": "dft", "energy_above_hull_meV_per_atom": 0, "magnetic_order": "antiferromagnetic"}, "notes_on_the_results": {"notes": ["In the calculated order, spins are opposed in all of the Co–Co pairs at 5.28 Å and in all at 5.35 Å. The real crystal's pattern can be another.", "It isn't an altermagnet, since a translation takes one spin's atoms to the other's, which makes the two spins' bands the same at every k-point. None of the orders that were searched is one."]}}